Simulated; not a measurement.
{"fragment": "CH3OH", "formula": "CH4O", "covered_by": "PF3*, 3 in the cell, or 2.9 a nm²", "face": "Ir(111)", "about": "Part of a network of reactions for the thermal atomic layer deposition of Ir on itself. The slab was cut from the crystal at rev-vdW-DF2's lattice (a = 3.859 Å), and is 11.1 Å thick, with its lowest 67% of atoms held. In rev-vdW-DF2's tests of this slab with Cl, CO and an adatom, a finer k-mesh than the energies' moved an energy of adsorption by up to 0.02 eV (1.0%), a wider cell (where the site was the same) by 0.05 eV (2.3%), and more held layers by 0.06 eV (2.9%), where the percentages are of those energies' mean size.", "method": "Plane-wave PAW DFT in our DFT code. rev-vdW-DF2 made the structures and vibrations, from starts that learned potentials proposed, and r²SCAN+rVV10, optB88-vdW and RPBE are single points on those structures. optB88-vdW is close kin to rev-vdW-DF2, so their agreement shows little. RPBE has no dispersion, so it binds large fragments too weakly, to the slab and to each other. A star marks what is adsorbed. Energies are electronic, with no zero-point energy unless they say so. PET-MAD ran with D3 dispersion. The slab is Ir96, with its lowest 64 atoms held, in a cell of 1.03 nm² by 27.5 Å, with a dipole correction. Its k-mesh is 2×2 shifted for structures and 3×3 shifted for energies, which are extrapolated from a Gaussian smearing of 0.2 eV. Each energy had a search for lower electronic states. rev-vdW-DF2's also tested for a magnet, and the other methods have spin only where it found one. In a bond or a structure the slab's atoms are marked (s) and the layer's (l), and z is from the slab's highest atom under the layer alone. Atoms count as bonded within 1.22 times the sum of their covalent radii plus 0.1 Å, and hollows of different stacking aren't told apart. Wavenumbers are with the slab held still, so by the reduced mass the stretch of a bond to one of its atoms is too low, by up to about half where that atom is much the lighter. The layer is held still too, so the stretch of a heavy atom's bond to one of its light atoms can be several times too low. The layer's copies are spectators, and whatever the equation names is added to them. Every structure has that same count, which stay whole on the slab but are arranged anew, and its energy is taken against the layer alone, as its own search arranged it, which needn't be the lowest way. What is added can squeeze the spectators into the rest of a small cell, which can cost more than on a wide face at this coverage. Only a metal atom that is added, bare or in a complex, may bond to spectators, and not if one of its ligands is their like. Any other bond to one counts as another species, and so as another step. Whether such a layer would form, or last at a process's temperature, isn't tested here.", "the_layer_alone_in_rev-vdW-DF2": {"copies_by_their_bonds": {"P to 1 Ir": 3}}, "known_errors": ["Against 9 binding energies of H, O and small molecules on Ru, Rh and Ir, derived from measurements, the mean absolute error was 0.33 eV (29% of the mean size) in rev-vdW-DF2, 0.49 (43%) in r²SCAN+rVV10, 0.33 (29%) in optB88-vdW and 0.29 (25%) in RPBE. In rev-vdW-DF2, all of them were too strong. RPBE's error is mostly that of NH₃ and two alkanes, which it binds too weakly or not at all. In rev-vdW-DF2, 7 differences between them of over 0.2 eV (0.61 on average) were 25% off, and 100% had the right sign. So rev-vdW-DF2 missed our pass mark (0.2 eV and 25%, with differences under 50% off and 85% right in sign). Trends between faces are barely tested. No measured case had a halogen, a precursor or a large ligand, or was on Mo or a compound.", "That check is of clean faces. Among spectators only two values were checked, water's binding among O on Ru and CO's barrier to burning among O on Rh (with 0.44 of a layer, against the measured 0.5), and the mean absolute error was 0.18 eV (20% of the mean size) in rev-vdW-DF2, 0.33 (37%) in r²SCAN+rVV10, 0.18 (21%) in optB88-vdW and 0.27 (30%) in RPBE. These are too few for a pass.", "A lower arrangement may exist. A fragment that is no step's reactant has seldom had such a start.", "Of 161 random states and tops on covered faces, a search twice as long from another seed found one lower by over 0.1 eV for 29 (18%), by 1.12 eV at most, and only a higher one for 25. It found one for 1 of the 2 that had none.", "In 14 random cases with no spin in the narrower cells, VASP's r²SCAN+rVV10 gave the saddles' heights over their two ends within 0.008 eV of this program's on average (1.0% of their mean size), and 0.04 eV at worst."], "search": "The learned potential PET-MAD relaxed 72 starts, and then 32 changes to the lowest. Another learned potential relaxed the lowest again. DFT relaxed 4 of the proposed structures.", "reaction": "CH3OH(g) → CH3OH*", "its_energy_eV": {"covered": {"rev-vdW-DF2": -0.76, "r²SCAN+rVV10": -0.92, "optB88-vdW": -0.82, "RPBE": -0.02, "range": "0.90 eV, 143% of their mean size (0.16 eV without RPBE)", "signs": "too near zero to tell"}, "clean": {"rev-vdW-DF2": -0.71, "r²SCAN+rVV10": -0.9, "optB88-vdW": -0.73, "RPBE": -0.04}}, "rise_from_the_clean_face_eV": {"rev-vdW-DF2": -0.05, "r²SCAN+rVV10": -0.02, "optB88-vdW": -0.1, "RPBE": 0.02, "range": "0.12 eV, of values near zero (0.08 eV without RPBE)", "signs": "too near zero to tell"}, "in_rev-vdW-DF2": {"bonded": "O to 1 Ir", "bonded_on_the_clean_face": "O to 1 Ir", "bonds_to_the_slab_Å": {"O5–Ir(s)": [2.26]}, "own_bonds_Å": {"C1–H2": 1.1, "C1–H3": 1.1, "C1–H4": 1.1, "C1–O5": 1.45, "O5–H6": 0.98}, "bader_charge_e": 0.11, "bader_charges_e": {"C1": 0.43, "H2": 0.06, "H3": 0.04, "H4": 0.04, "O5": -1.02, "H6": 0.57}, "work_function_eV": {"the_layer_alone": 5.55, "with_it": 5.01}, "wavenumbers_cm-1": "79 89 103 178 181 274 554 943 1040 1124 1292 1404 1425 1438 2939 3018 3057 3542", "to_the_nearest_spectators_Å": ["H6–F(l) 2.59", "H2–F(l) 2.73", "H4–F(l) 2.95"], "structure_Å": "C1 0.00 0.00 2.92; H2 -0.59 0.90 2.73; H3 -0.09 -0.31 3.97; H4 1.05 0.18 2.65; O5 -0.58 -1.04 2.08; H6 -0.08 -1.87 2.22; Ir(s) -0.56 -0.88 -0.17; F(l) 2.36 -2.44 2.90; F(l) -3.30 1.14 2.92; F(l) 2.75 2.57 2.91"}, "run_times": ["a search for a fragment's layers with the learned potential PET-MAD (128 atoms): 2,328 s on 16 vCPUs (AMD EPYC).", "anneals by molecular dynamics, and relaxations with a learned potential, and not DFT (108 atoms): 124 s on one shared H100.", "relaxations with a learned potential, and not DFT, 2 runs (108 to 114 atoms): 2 to 5 s each on one shared H100.", "rev-vdW-DF2 relaxation of a slab in our DFT code, 8 runs (108 to 114 atoms): 72 to 459 s each on 16 vCPUs (AMD EPYC, Intel Xeon).", "rev-vdW-DF2 single point on a slab in our DFT code, with a search for lower electronic states, 3 runs (108 to 114 atoms): 36 to 1,054 s each on 16 vCPUs (AMD EPYC, Intel Xeon).", "a search for a fragment's poses with the learned potential PET-MAD (102 atoms): 256 s on 16 vCPUs (AMD EPYC).", "a search for a fragment's poses among spectators with the learned potential PET-MAD (114 atoms): 745 s on 16 vCPUs (Intel Xeon).", "r²SCAN+rVV10 single point on a slab in our DFT code, with a search for lower electronic states, 2 runs (108 to 114 atoms): 253 to 329 s each on 16 vCPUs (AMD EPYC, Intel Xeon).", "optB88-vdW single point on a slab in our DFT code, with a search for lower electronic states, 2 runs (108 to 114 atoms): 64 to 221 s each on 16 vCPUs (AMD EPYC, Intel Xeon).", "RPBE single point on a slab in our DFT code, with a search for lower electronic states, 2 runs (108 to 114 atoms): 71 to 84 s each on 16 vCPUs (AMD EPYC).", "rev-vdW-DF2 force constants of an adsorbate by finite differences in our DFT code (114 atoms): 2,337 s on 16 vCPUs (Intel Xeon)."]}